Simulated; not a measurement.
{"formula": "Bi2S3", "space_group": "Pnma", "property": "optical phonons", "units": {"highest phonon at Γ without LO–TO splitting": "cm⁻¹", "highest phonon at Γ with LO–TO splitting": "cm⁻¹", "TO phonon at Γ": "cm⁻¹", "LO phonon at Γ": "cm⁻¹"}, "notes": ["The starting structure is a measured one from the Crystallography Open Database, with 20 atoms in the primitive cell.", "A method without structure_from relaxed the crystal itself. Its time sums all of its runs on this crystal, with any search of magnetic orders. A method with structure_from starts from that ground state, whose runs its time leaves out, and so does one with relaxed_again_from, which then relaxes the crystal by its own method. Runs on elements and free atoms, which many crystals share, are mostly left out too. Machines differ, so like runs' times can differ severalfold. K-points are counted before symmetry."], "notes_on_several_methods": [{"methods": ["B3LYP", "HSE06", "HSE06+D3", "HSEsol", "PBE0", "r²SCAN0", "r²SCANh"], "note": "The force constants come from a coarser k-mesh than usual, and are corrected by the change that r²SCAN shows between the two."}], "caution": "Some of these results are doubtful; see the notes after them.", "calculated": {"learned potentials": [{"method": "PET-MAD, harmonic, on a structure that the potential relaxed and DFT didn't", "program": "the learned potential PET-MAD", "relaxed_again_from": "r²SCAN+rVV10", "calculation": "harmonic phonons in a learned potential", "notes": ["PET-MAD learned no dispersion forces, so the low modes that move whole layers, chains or molecules are unsure."], "values": {"highest phonon at Γ without LO–TO splitting": 298}, "vCPU_hours": 0.076, "longest_run": "phonopy, phonon spectrum and thermal properties from given force constants (20 atoms): 2 s on 4 vCPUs (AMD EPYC)"}, {"method": "PET-OMAD, harmonic, on a structure that the potential relaxed and DFT didn't", "program": "the learned potential PET-OMAD", "relaxed_again_from": "r²SCAN+rVV10", "calculation": "harmonic phonons in a learned potential", "notes": ["PET-OMAD learned no dispersion forces, so the low modes that move whole layers, chains or molecules are unsure."], "values": {"highest phonon at Γ without LO–TO splitting": 286}, "vCPU_hours": 0.056, "longest_run": "phonopy, phonon spectrum and thermal properties from given force constants (20 atoms): 2 s on 4 vCPUs (AMD EPYC)"}, {"method": "PET-OMat, harmonic, on a structure that the potential relaxed and DFT didn't", "program": "the learned potential PET-OMat", "relaxed_again_from": "r²SCAN+rVV10", "calculation": "harmonic phonons in a learned potential", "notes": ["PET-OMat learned no dispersion forces, so the low modes that move whole layers, chains or molecules are unsure.", "A mode with * that lies below the lowest calculated one may be the interpolation's own error."], "caution": "Some of these results are doubtful; see the notes after them.", "values": {"highest phonon at Γ without LO–TO splitting": 289}, "vCPU_hours": 0.056, "longest_run": "phonopy, phonon spectrum and thermal properties from given force constants (20 atoms): 1 s on 4 vCPUs (AMD EPYC)", "notes_on_the_results": {"notes": ["Stability: not settled.", "With every imaginary mode, which is 0.5% of all, taken as a real one of the same size, the sums over the zone give a mean frequency of 147 cm⁻¹, a zero-point energy of 27.4 meV per atom, and at 298 K an entropy of 39.9 and a heat capacity of 23.6 J/(K·mol of atoms)."]}}], "the local density approximation": [{"method": "LDA", "program": "our DFT code", "structure_from": "LDA", "calculation": "lattice dynamics at Γ", "values": {"highest phonon at Γ without LO–TO splitting": 291}, "vCPU_hours": 11, "longest_run": "Our DFT code, LDA DFPT Γ-point phonons with their ground state (20 atoms, 216 k-points): 21 min on 16 vCPUs (Intel Xeon)"}, {"method": "LDA", "program": "our DFT code", "structure_from": "LDA", "calculation": "the dielectric response", "qualified_as": {"TO phonon at Γ": "the highest polar mode's", "LO phonon at Γ": "the highest of several in any direction"}, "caution": "Some of these results are doubtful; see the notes after them.", "values": {"highest phonon at Γ with LO–TO splitting": 291, "TO phonon at Γ": 291, "LO phonon at Γ": 291}, "vCPU_hours": 13, "longest_run": "Our DFT code, LDA DFPT Γ-point phonons, permittivity and Born charges with their ground state (20 atoms, 48 k-points, 256-point k-mesh for the field's response in a reduced basis): 23 min on 16 vCPUs (Intel Xeon)", "notes_on_the_results": {"notes": ["In LDA, whose gaps are usually too narrow, the least direct gap is only 1.17 eV, and spin–orbit coupling is left out, so ε∞, which screens the LO–TO splitting, may be far off."]}}], "GGAs": [{"method": "AM05", "program": "VASP 6.6.1", "structure_from": "AM05", "calculation": "lattice dynamics at Γ", "caution": "Some of these results are doubtful; see the notes after them.", "values": {"highest phonon at Γ without LO–TO splitting": 292}}, {"method": "BLYP", "program": "our DFT code", "structure_from": "BLYP", "calculation": "lattice dynamics at Γ", "caution": "Some of these results are doubtful; see the notes after them.", "values": {"highest phonon at Γ without LO–TO splitting": 284}, "vCPU_hours": 7.4, "longest_run": "Our DFT code, BLYP DFPT Γ-point phonons with their ground state (20 atoms, 144 k-points): 22 min on 16 vCPUs (Intel Xeon)"}, {"method": "BLYP", "program": "our DFT code", "structure_from": "BLYP", "calculation": "the dielectric response", "qualified_as": {"TO phonon at Γ": "the highest polar mode's", "LO phonon at Γ": "the highest of several in any direction"}, "caution": "Some of these results are doubtful; see the notes after them.", "values": {"highest phonon at Γ with LO–TO splitting": 285, "TO phonon at Γ": 284, "LO phonon at Γ": 285}, "vCPU_hours": 2.3, "longest_run": "Our DFT code, BLYP DFPT Γ-point phonons, permittivity and Born charges with their ground state (20 atoms, 40 k-points, 576-point k-mesh for the field's response in a reduced basis): 8.7 min on 16 vCPUs (Intel Xeon)", "notes_on_the_results": {"notes": ["In BLYP, whose gaps are usually too narrow, the least direct gap is only 1.35 eV, and spin–orbit coupling is left out, so ε∞, which screens the LO–TO splitting, may be far off."]}}, {"method": "PBE", "program": "our DFT code", "structure_from": "PBE", "calculation": "the dielectric response", "qualified_as": {"TO phonon at Γ": "the highest polar mode's", "LO phonon at Γ": "the highest of several in any direction"}, "caution": "Some of these results are doubtful; see the notes after them.", "values": {"highest phonon at Γ with LO–TO splitting": 289, "TO phonon at Γ": 288, "LO phonon at Γ": 289}, "vCPU_hours": 8.8, "longest_run": "Our DFT code, PBE DFPT Γ-point phonons, permittivity and Born charges with their ground state (20 atoms, 40 k-points, 504-point k-mesh for the field's response in a reduced basis): 33 min on 16 vCPUs (Intel Xeon)", "notes_on_the_results": {"notes": ["In PBE, whose gaps are usually too narrow, the least direct gap is only 1.38 eV, and spin–orbit coupling is left out, so ε∞, which screens the LO–TO splitting, may be far off."]}}, {"method": "PBE", "program": "our DFT code", "structure_from": "PBE", "calculation": "lattice dynamics at Γ", "caution": "Some of these results are doubtful; see the notes after them.", "values": {"highest phonon at Γ without LO–TO splitting": 288}, "vCPU_hours": 7.5, "longest_run": "Our DFT code, PBE DFPT Γ-point phonons with their ground state (20 atoms, 162 k-points): 21 min on 16 vCPUs (Intel Xeon)"}, {"method": "PBEsol", "program": "our DFT code", "structure_from": "PBEsol", "calculation": "lattice dynamics at Γ", "values": {"highest phonon at Γ without LO–TO splitting": 289}, "vCPU_hours": 7.9, "longest_run": "Our DFT code, PBEsol DFPT Γ-point phonons with their ground state (20 atoms, 48 k-points): 21 min on 16 vCPUs (Intel Xeon)"}, {"method": "PBEsol", "program": "our DFT code", "structure_from": "PBEsol", "calculation": "the dielectric response", "qualified_as": {"TO phonon at Γ": "the highest polar mode's", "LO phonon at Γ": "the highest of several in any direction"}, "values": {"highest phonon at Γ with LO–TO splitting": 289, "TO phonon at Γ": 289, "LO phonon at Γ": 289}, "vCPU_hours": 9.2, "longest_run": "Our DFT code, PBEsol DFPT permittivity and Born charges with their ground state (20 atoms, 216 k-points, 864-point k-mesh for the field's response in a reduced basis): 12 min on 32 vCPUs (AMD EPYC)", "notes_on_the_results": {"notes": ["In PBEsol, whose gaps are usually too narrow, the least direct gap is only 1.26 eV, and spin–orbit coupling is left out, so ε∞, which screens the LO–TO splitting, may be far off."]}}, {"method": "PBEsol, harmonic, on the crystal relaxed again in that", "program": "our DFT code", "relaxed_again_from": "r²SCAN+rVV10", "calculation": "harmonic phonons", "values": {"highest phonon at Γ without LO–TO splitting": 289, "highest phonon at Γ with LO–TO splitting": 289}, "vCPU_hours": 16, "longest_run": "Our DFT code, PBEsol DFPT permittivity and Born charges with their ground state (20 atoms, 216 k-points, 864-point k-mesh for the field's response in a reduced basis): 8.5 min on 16 vCPUs (AMD EPYC)", "notes_on_the_results": {"notes": ["The crystal was first relaxed again in that method, from 25.09 to 24.26 Å³ per atom. That method has no dispersion forces, so the low modes that move whole layers, chains or molecules are unsure."]}}, {"method": "revPBE", "program": "our DFT code", "structure_from": "revPBE", "calculation": "lattice dynamics at Γ", "caution": "Some of these results are doubtful; see the notes after them.", "values": {"highest phonon at Γ without LO–TO splitting": 295}, "vCPU_hours": 3.5, "longest_run": "Our DFT code, revPBE DFPT Γ-point phonons with their ground state (20 atoms, 24 k-points): 13 min on 16 vCPUs (Intel Xeon)"}, {"method": "revPBE", "program": "our DFT code", "structure_from": "revPBE", "calculation": "the dielectric response", "qualified_as": {"TO phonon at Γ": "the highest polar mode's", "LO phonon at Γ": "the highest of several in any direction"}, "caution": "Some of these results are doubtful; see the notes after them.", "values": {"highest phonon at Γ with LO–TO splitting": 296, "TO phonon at Γ": 295, "LO phonon at Γ": 296}, "vCPU_hours": 7.5, "longest_run": "Our DFT code, revPBE DFPT permittivity and Born charges with their ground state (20 atoms, 84 k-points, 336-point k-mesh for the field's response in a reduced basis): 12 min on 16 vCPUs (Intel Xeon)"}, {"method": "RPBE", "program": "our DFT code", "structure_from": "RPBE", "calculation": "lattice dynamics at Γ", "caution": "Some of these results are doubtful; see the notes after them.", "values": {"highest phonon at Γ without LO–TO splitting": 295}, "vCPU_hours": 3.9, "longest_run": "Our DFT code, RPBE DFPT Γ-point phonons with their ground state (20 atoms, 24 k-points): 15 min on 16 vCPUs (Intel Xeon)"}, {"method": "RPBE", "program": "our DFT code", "structure_from": "RPBE", "calculation": "the dielectric response", "qualified_as": {"TO phonon at Γ": "the highest polar mode's", "LO phonon at Γ": "the highest of several in any direction"}, "caution": "Some of these results are doubtful; see the notes after them.", "values": {"highest phonon at Γ with LO–TO splitting": 296, "TO phonon at Γ": 295, "LO phonon at Γ": 296}, "vCPU_hours": 8.0, "longest_run": "Our DFT code, RPBE DFPT Γ-point phonons with their ground state (20 atoms, 84 k-points): 17 min on 16 vCPUs (Intel Xeon)"}], "GGAs with dispersion forces": [{"method": "BEEF-vdW", "program": "VASP 6.6.1", "structure_from": "BEEF-vdW", "calculation": "lattice dynamics at Γ", "caution": "Some of these results are doubtful; see the notes after them.", "values": {"highest phonon at Γ without LO–TO splitting": 289}}, {"method": "optB86b-vdW", "program": "VASP 6.6.1", "structure_from": "optB86b-vdW", "calculation": "lattice dynamics at Γ", "values": {"highest phonon at Γ without LO–TO splitting": 287}}, {"method": "optB88-vdW", "program": "VASP 6.6.1", "structure_from": "optB88-vdW", "calculation": "lattice dynamics at Γ", "caution": "Some of these results are doubtful; see the notes after them.", "values": {"highest phonon at Γ without LO–TO splitting": 285}}, {"method": "PBE+D3", "program": "our DFT code", "structure_from": "PBE+D3", "calculation": "the dielectric response", "qualified_as": {"TO phonon at Γ": "the highest polar mode's", "LO phonon at Γ": "the highest of several in any direction"}, "values": {"highest phonon at Γ with LO–TO splitting": 291, "TO phonon at Γ": 291, "LO phonon at Γ": 291}, "vCPU_hours": 7.5, "longest_run": "Our DFT code, PBE+D3 DFPT permittivity and Born charges with their ground state (20 atoms, 216 k-points, 864-point k-mesh for the field's response in a reduced basis): 17 min on 16 vCPUs (Intel Xeon)", "notes_on_the_results": {"notes": ["In PBE+D3, whose gaps are usually too narrow, the least direct gap is only 1.29 eV, and spin–orbit coupling is left out, so ε∞, which screens the LO–TO splitting, may be far off."]}}, {"method": "PBE+D3", "program": "our DFT code", "structure_from": "PBE+D3", "calculation": "lattice dynamics at Γ", "values": {"highest phonon at Γ without LO–TO splitting": 291}, "vCPU_hours": 9.1, "longest_run": "Our DFT code, PBE+D3 DFPT Γ-point phonons with their ground state (20 atoms, 216 k-points): 19 min on 16 vCPUs (Intel Xeon)"}, {"method": "rev-vdW-DF2", "program": "VASP 6.6.1", "structure_from": "rev-vdW-DF2", "calculation": "lattice dynamics at Γ", "values": {"highest phonon at Γ without LO–TO splitting": 286}}, {"method": "revPBE+D3", "program": "our DFT code", "structure_from": "revPBE+D3", "calculation": "lattice dynamics at Γ", "values": {"highest phonon at Γ without LO–TO splitting": 298}, "vCPU_hours": 7.6, "longest_run": "Our DFT code, revPBE+D3 DFPT Γ-point phonons with their ground state (20 atoms, 48 k-points): 17 min on 16 vCPUs (Intel Xeon)"}, {"method": "revPBE+D3", "program": "our DFT code", "structure_from": "revPBE+D3", "calculation": "the dielectric response", "qualified_as": {"TO phonon at Γ": "the highest polar mode's", "LO phonon at Γ": "the highest of several in any direction"}, "values": {"highest phonon at Γ with LO–TO splitting": 298, "TO phonon at Γ": 298, "LO phonon at Γ": 298}, "vCPU_hours": 6.6, "longest_run": "Our DFT code, revPBE+D3 DFPT Γ-point phonons, permittivity and Born charges with their ground state (20 atoms, 48 k-points, 256-point k-mesh for the field's response in a reduced basis): 10 min on 16 vCPUs (Intel Xeon)", "notes_on_the_results": {"notes": ["In revPBE+D3, whose gaps are usually too narrow, the least direct gap is only 1.23 eV, and spin–orbit coupling is left out, so ε∞, which screens the LO–TO splitting, may be far off."]}}, {"method": "rVV10", "program": "VASP 6.6.1", "structure_from": "rVV10", "calculation": "lattice dynamics at Γ", "caution": "Some of these results are doubtful; see the notes after them.", "values": {"highest phonon at Γ without LO–TO splitting": 279}}, {"method": "vdW-DF-cx", "program": "VASP 6.6.1", "structure_from": "vdW-DF-cx", "calculation": "lattice dynamics at Γ", "values": {"highest phonon at Γ without LO–TO splitting": 289}}, {"method": "vdW-DF2", "program": "VASP 6.6.1", "structure_from": "vdW-DF2", "calculation": "lattice dynamics at Γ", "caution": "Some of these results are doubtful; see the notes after them.", "values": {"highest phonon at Γ without LO–TO splitting": 270}}, {"method": "vdW-DF3-opt2", "program": "VASP 6.6.1", "structure_from": "vdW-DF3-opt2", "calculation": "lattice dynamics at Γ", "values": {"highest phonon at Γ without LO–TO splitting": 286}}], "meta-GGAs": [{"method": "LAK", "program": "VASP 6.6.1", "structure_from": "LAK", "calculation": "lattice dynamics at Γ", "caution": "Some of these results are doubtful; see the notes after them.", "values": {"highest phonon at Γ without LO–TO splitting": 306}}, {"method": "MS2", "program": "VASP 6.6.1", "structure_from": "MS2", "calculation": "lattice dynamics at Γ", "caution": "Some of these results are doubtful; see the notes after them.", "values": {"highest phonon at Γ without LO–TO splitting": 302}}, {"method": "OFR2", "program": "VASP 6.6.1", "structure_from": "OFR2", "calculation": "lattice dynamics at Γ", "caution": "Some of these results are doubtful; see the notes after them.", "values": {"highest phonon at Γ without LO–TO splitting": 297}}, {"method": "revTPSS", "program": "VASP 6.6.1", "structure_from": "revTPSS", "calculation": "lattice dynamics at Γ", "values": {"highest phonon at Γ without LO–TO splitting": 293}}, {"method": "r²SCAN", "program": "our DFT code", "structure_from": "r²SCAN", "calculation": "lattice dynamics at Γ", "caution": "Some of these results are doubtful; see the notes after them.", "values": {"highest phonon at Γ without LO–TO splitting": 305}, "vCPU_hours": 2.5, "longest_run": "Our DFT code, r²SCAN DFPT Γ-point phonons with their ground state (20 atoms, 32 k-points): 9.3 min on 16 vCPUs (Intel Xeon)"}, {"method": "r²SCAN", "program": "our DFT code", "structure_from": "r²SCAN", "calculation": "the dielectric response", "qualified_as": {"TO phonon at Γ": "the highest polar mode's", "LO phonon at Γ": "the highest of several in any direction"}, "caution": "Some of these results are doubtful; see the notes after them.", "values": {"highest phonon at Γ with LO–TO splitting": 305, "TO phonon at Γ": 305, "LO phonon at Γ": 305}, "vCPU_hours": 9.8, "longest_run": "Our DFT code, r²SCAN DFPT Γ-point phonons, permittivity and Born charges with their ground state (20 atoms, 32 k-points, 192-point k-mesh for the field's response in a reduced basis): 37 min on 16 vCPUs (Intel Xeon)"}, {"method": "r²SCAN+D3", "program": "our DFT code", "structure_from": "r²SCAN+D3", "calculation": "lattice dynamics at Γ", "caution": "Some of these results are doubtful; see the notes after them.", "values": {"highest phonon at Γ without LO–TO splitting": 306}, "vCPU_hours": 5.5, "longest_run": "Our DFT code, r²SCAN+D3 DFPT Γ-point phonons with their ground state (20 atoms, 32 k-points): 21 min on 16 vCPUs (Intel Xeon)"}, {"method": "r²SCAN+D3", "program": "our DFT code", "structure_from": "r²SCAN+D3", "calculation": "the dielectric response", "qualified_as": {"TO phonon at Γ": "the highest polar mode's", "LO phonon at Γ": "the highest of several in any direction"}, "caution": "Some of these results are doubtful; see the notes after them.", "values": {"highest phonon at Γ with LO–TO splitting": 306, "TO phonon at Γ": 306, "LO phonon at Γ": 306}, "vCPU_hours": 10, "longest_run": "Our DFT code, r²SCAN+D3 DFPT Γ-point phonons, permittivity and Born charges with their ground state (20 atoms, 32 k-points, 160-point k-mesh for the field's response in a reduced basis): 39 min on 16 vCPUs (Intel Xeon)"}, {"method": "r²SCAN+D4", "program": "our DFT code", "structure_from": "r²SCAN+D4", "calculation": "lattice dynamics at Γ", "caution": "Some of these results are doubtful; see the notes after them.", "values": {"highest phonon at Γ without LO–TO splitting": 306}, "vCPU_hours": 1.9, "longest_run": "Our DFT code, r²SCAN+D4 finite-difference Γ-point phonons with their ground state (20 atoms, 32 k-points): 7.0 min on 16 vCPUs (Intel Xeon)"}, {"method": "r²SCAN+D4", "program": "our DFT code", "structure_from": "r²SCAN+D4", "calculation": "the dielectric response", "qualified_as": {"TO phonon at Γ": "the highest polar mode's", "LO phonon at Γ": "the highest of several in any direction"}, "caution": "Some of these results are doubtful; see the notes after them.", "values": {"highest phonon at Γ with LO–TO splitting": 306, "TO phonon at Γ": 306, "LO phonon at Γ": 306}, "vCPU_hours": 3.5, "longest_run": "Our DFT code, r²SCAN+D4 finite-difference Γ-point phonons with their ground state (20 atoms, 32 k-points): 7.0 min on 16 vCPUs (Intel Xeon)"}, {"method": "r²SCAN+rVV10", "program": "our DFT code", "structure_from": "r²SCAN+rVV10", "calculation": "lattice dynamics at Γ", "values": {"highest phonon at Γ without LO–TO splitting": 305}, "vCPU_hours": 2.5, "longest_run": "Our DFT code, r²SCAN+rVV10 finite-difference Γ-point phonons with their ground state (20 atoms, 32 k-points): 9.4 min on 16 vCPUs (Intel Xeon)"}, {"method": "r²SCAN+rVV10", "program": "our DFT code", "structure_from": "r²SCAN+rVV10", "calculation": "the dielectric response", "qualified_as": {"TO phonon at Γ": "the highest polar mode's", "LO phonon at Γ": "the highest of several in any direction"}, "values": {"highest phonon at Γ with LO–TO splitting": 305, "TO phonon at Γ": 305, "LO phonon at Γ": 305}, "vCPU_hours": 7.8, "longest_run": "Our DFT code, r²SCAN DFPT permittivity and Born charges with their ground state (20 atoms, 32 k-points, 160-point k-mesh for the field's response in a reduced basis): 20 min on 16 vCPUs (Intel Xeon)"}, {"method": "r²SCAN+rVV10", "program": "VASP 6.6.1", "structure_from": "r²SCAN+rVV10", "calculation": "the dielectric response", "qualified_as": {"TO phonon at Γ": "the highest polar mode's", "LO phonon at Γ": "the highest of several in any direction"}, "notes": ["VASP calculated the response to a field from finite fields, and the vibrations at Γ from displacements in r²SCAN+rVV10, for the crystal as our DFT code relaxed it."], "values": {"highest phonon at Γ with LO–TO splitting": 305, "TO phonon at Γ": 305, "LO phonon at Γ": 305}}, {"method": "r²SCAN+rVV10, harmonic", "program": "our DFT code", "structure_from": "r²SCAN+rVV10", "calculation": "harmonic phonons", "values": {"highest phonon at Γ without LO–TO splitting": 305, "highest phonon at Γ with LO–TO splitting": 305}, "vCPU_hours": 140, "longest_run": "Our DFT code, r²SCAN+rVV10 single point (160 atoms, 9 k-points): 34 min on 16 vCPUs (AMD EPYC)"}, {"method": "r²SCAN-L", "program": "VASP 6.6.1", "structure_from": "r²SCAN-L", "calculation": "lattice dynamics at Γ", "caution": "Some of these results are doubtful; see the notes after them.", "values": {"highest phonon at Γ without LO–TO splitting": 299}}, {"method": "SCAN", "program": "VASP 6.6.1", "structure_from": "SCAN", "calculation": "lattice dynamics at Γ", "caution": "Some of these results are doubtful; see the notes after them.", "values": {"highest phonon at Γ without LO–TO splitting": 299}}], "hybrid functionals": [{"method": "B3LYP", "program": "our DFT code", "structure_from": "B3LYP", "calculation": "lattice dynamics at Γ", "caution": "Some of these results are doubtful; see the notes after them.", "values": {"highest phonon at Γ without LO–TO splitting": 307}, "vCPU_hours": 23, "longest_run": "Our DFT code, r²SCAN DFPT Γ-point phonons with their ground state (20 atoms, 32 k-points): 33 min on 16 vCPUs (Intel Xeon)"}, {"method": "B3LYP", "program": "our DFT code", "structure_from": "B3LYP", "calculation": "the dielectric response", "qualified_as": {"TO phonon at Γ": "the highest polar mode's", "LO phonon at Γ": "the highest of several in any direction"}, "caution": "Some of these results are doubtful; see the notes after them.", "values": {"highest phonon at Γ with LO–TO splitting": 309, "TO phonon at Γ": 307, "LO phonon at Γ": 309}, "vCPU_hours": 195, "longest_run": "Our DFT code, B3LYP DFPT permittivity and Born charges with their ground state (20 atoms, 32 k-points): 5.0 h on 32 vCPUs (AMD EPYC)"}, {"method": "HSE06", "program": "our DFT code", "structure_from": "HSE06", "calculation": "lattice dynamics at Γ", "caution": "Some of these results are doubtful; see the notes after them.", "values": {"highest phonon at Γ without LO–TO splitting": 314}, "vCPU_hours": 7.9, "longest_run": "Our DFT code, HSE06 DFPT Γ-point phonons with their ground state (20 atoms, 6 k-points): 20 min on 16 vCPUs (AMD EPYC)"}, {"method": "HSE06", "program": "our DFT code", "structure_from": "HSE06", "calculation": "the dielectric response", "qualified_as": {"TO phonon at Γ": "the highest polar mode's", "LO phonon at Γ": "the highest of several in any direction"}, "caution": "Some of these results are doubtful; see the notes after them.", "values": {"highest phonon at Γ with LO–TO splitting": 315, "TO phonon at Γ": 314, "LO phonon at Γ": 315}, "vCPU_hours": 42, "longest_run": "Our DFT code, HSE06 DFPT permittivity and Born charges with their ground state (20 atoms, 32 k-points): 38 min on 32 vCPUs (AMD EPYC)"}, {"method": "HSE06+D3", "program": "our DFT code", "structure_from": "HSE06+D3", "calculation": "lattice dynamics at Γ", "values": {"highest phonon at Γ without LO–TO splitting": 318}, "vCPU_hours": 24, "longest_run": "Our DFT code, HSE06+D3 DFPT Γ-point phonons with their ground state (20 atoms, 12 k-points): 39 min on 32 vCPUs (Intel Xeon)"}, {"method": "HSEsol", "program": "our DFT code", "structure_from": "HSEsol", "calculation": "lattice dynamics at Γ", "values": {"highest phonon at Γ without LO–TO splitting": 314}, "vCPU_hours": 14, "longest_run": "Our DFT code, HSEsol DFPT Γ-point phonons with their ground state (20 atoms, 12 k-points): 20 min on 32 vCPUs (AMD EPYC)"}, {"method": "PBE0", "program": "our DFT code", "structure_from": "PBE0", "calculation": "lattice dynamics at Γ", "caution": "Some of these results are doubtful; see the notes after them.", "values": {"highest phonon at Γ without LO–TO splitting": 317}, "vCPU_hours": 15, "longest_run": "Our DFT code, PBE0 DFPT Γ-point phonons with their ground state (20 atoms, 6 k-points): 30 min on 16 vCPUs (AMD EPYC)"}, {"method": "PBE0", "program": "our DFT code", "structure_from": "PBE0", "calculation": "the dielectric response", "qualified_as": {"TO phonon at Γ": "the highest polar mode's", "LO phonon at Γ": "the highest of several in any direction"}, "caution": "Some of these results are doubtful; see the notes after them.", "values": {"highest phonon at Γ with LO–TO splitting": 318, "TO phonon at Γ": 317, "LO phonon at Γ": 318}, "vCPU_hours": 49, "longest_run": "Our DFT code, PBE0 DFPT permittivity and Born charges with their ground state (20 atoms, 32 k-points): 30 min on 32 vCPUs (Intel Xeon)"}, {"method": "r²SCAN0", "program": "our DFT code", "structure_from": "r²SCAN0", "calculation": "lattice dynamics at Γ", "caution": "Some of these results are doubtful; see the notes after them.", "values": {"highest phonon at Γ without LO–TO splitting": 325}, "vCPU_hours": 13, "longest_run": "Our DFT code, r²SCAN0 DFPT Γ-point phonons with their ground state (20 atoms, 6 k-points): 24 min on 16 vCPUs (Intel Xeon)"}, {"method": "r²SCAN0", "program": "our DFT code", "structure_from": "r²SCAN0", "calculation": "the dielectric response", "qualified_as": {"TO phonon at Γ": "the highest polar mode's", "LO phonon at Γ": "the highest of several in any direction"}, "caution": "Some of these results are doubtful; see the notes after them.", "values": {"highest phonon at Γ with LO–TO splitting": 326, "TO phonon at Γ": 325, "LO phonon at Γ": 326}, "vCPU_hours": 43, "longest_run": "Our DFT code, r²SCAN0 DFPT permittivity and Born charges with their ground state (20 atoms, 32 k-points): 33 min on 32 vCPUs (Intel Xeon)"}, {"method": "r²SCANh", "program": "our DFT code", "structure_from": "r²SCANh", "calculation": "lattice dynamics at Γ", "caution": "Some of these results are doubtful; see the notes after them.", "values": {"highest phonon at Γ without LO–TO splitting": 313}, "vCPU_hours": 9.2, "longest_run": "Our DFT code, r²SCANh DFPT Γ-point phonons with their ground state (20 atoms, 6 k-points): 24 min on 16 vCPUs (Intel Xeon)"}, {"method": "r²SCANh", "program": "our DFT code", "structure_from": "r²SCANh", "calculation": "the dielectric response", "qualified_as": {"TO phonon at Γ": "the highest polar mode's", "LO phonon at Γ": "the highest of several in any direction"}, "caution": "Some of these results are doubtful; see the notes after them.", "values": {"highest phonon at Γ with LO–TO splitting": 314, "TO phonon at Γ": 313, "LO phonon at Γ": 314}, "vCPU_hours": 29, "longest_run": "Our DFT code, r²SCANh DFPT Γ-point phonons with their ground state (20 atoms, 6 k-points): 24 min on 16 vCPUs (Intel Xeon)"}]}, "without_a_value": [{"methods": ["the dielectric response, on HSE06+D3 in our DFT code", "the dielectric response, on HSEsol in our DFT code"], "why": "It ran, and gave no value of this that we count. Its report says: This tool's values are printed only as calculated, and are too unsure to count as results. The response to a field didn't converge with the k-points of our usual mesh, nor with those of a finer one."}], "notes_on_the_results": {"notes_on_several_methods": [{"methods": ["LDA in our DFT code, on the structure from LDA", "PBEsol in our DFT code, on the structure from PBEsol", "PBE+D3 in our DFT code, on the structure from PBE+D3", "revPBE+D3 in our DFT code, on the structure from revPBE+D3", "r²SCAN in our DFT code, on the structure from r²SCAN", "r²SCAN+D3 in our DFT code, on the structure from r²SCAN+D3"], "note": "The k-mesh may be coarse for the vibrations. It wasn't refined further, since a small error in their forces would change the static permittivity by under 4%."}, {"methods": ["AM05", "BLYP in our DFT code, on the structure from BLYP", "PBE", "revPBE", "RPBE", "BEEF-vdW", "optB88-vdW", "rVV10", "vdW-DF2", "LAK", "MS2", "OFR2", "r²SCAN", "r²SCAN+D3", "r²SCAN+D4", "r²SCAN+rVV10 in our DFT code, on the structure from r²SCAN+rVV10", "r²SCAN-L", "SCAN", "B3LYP", "HSE06", "PBE0", "r²SCAN0", "r²SCANh"], "note": "The lowest frequency is too near zero to tell whether the crystal would distort, since for such a vibration a real one under 20 cm⁻¹ can't be told from an imaginary one."}, {"methods": ["BLYP", "revPBE", "RPBE"], "note": "Its relaxation moved far from the starting structure, so its bonding may differ from the real crystal's."}, {"methods": ["BLYP", "revPBE", "RPBE"], "note": "Its layers, chains or molecules are all but unbound in this functional, so its volume probably depends on where the relaxation stopped."}, {"methods": ["PBE in our DFT code, on the structure from PBE", "revPBE in our DFT code, on the structure from revPBE", "RPBE in our DFT code, on the structure from RPBE", "B3LYP in our DFT code, on the structure from B3LYP"], "note": "No mean frequency of the polar vibrations is given, since the lowest vibration came out imaginary."}, {"methods": ["B3LYP in our DFT code, on the structure from B3LYP", "HSE06 in our DFT code, on the structure from HSE06", "PBE0 in our DFT code, on the structure from PBE0", "r²SCAN0 in our DFT code, on the structure from r²SCAN0", "r²SCANh in our DFT code, on the structure from r²SCANh"], "note": "The field's k-mesh was a little too coarse. So the response is corrected by two thirds of the change that r²SCAN shows from that mesh to a converged one, since HSE06's electronic permittivity changed by about that share in our tests."}]}}